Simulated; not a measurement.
{"formula": "Cs2CuBr4", "space_group": "P4/mmm", "property": "effective masses", "method": {"name": "r²SCAN+rVV10 without spin–orbit coupling or phonons, as the bare bands' conductivity masses, averaged over each edge's carriers at 300 K", "program": "The DFT code and BoltzTraP2 26.3.1"}, "notes": ["A carrier's mass is the harmonic mean over directions.", "The distance to the next band is the least at one k-point, among the states within 0.1 eV of the edge.", "The moments are held in their order, which a real crystal may have lost at 300 K. Another order, even of nearly the same energy, can halve or double a heavy mass.", "Values are capped at 50 mₑ. A heavier mass is only rough, and the interpolation's noise can make it far too light.", "The remaining notes are on the crystal's structure and ground state.", "Without a U, the gap in r²SCAN+rVV10 of a compound with moments on an open d shell can be several times too narrow.", "r²SCAN+rVV10 can choose the wrong magnetic order, or give one to a crystal that really has none."], "caution": "Some of these results are doubtful; see the notes after them.", "structure": {"cell": {"a": 7.807, "c": 4.721}, "sites": [["Cs", "2e", 0, 0.5, 0.5], ["Cu", "1a", 0, 0, 0], ["Br", "4j", 0.2201, 0.2201, 0]], "relaxed_in": "r²SCAN+rVV10", "starting_structure": "a calculated one from the Alexandria database"}, "values": {"electron_mass_mₑ": 38, "electron_masses_by_direction_mₑ": {"in the ab plane": 26, "along c": "over 50"}, "electron_density_of_states_mass_mₑ": 18, "effective_density_of_conduction_states_at_300_K_per_cm3": 1.9e+21, "distance_to_the_next_conduction_band_of_its_spin_eV": 2.47, "hole_mass_mₑ": 6.2, "hole_masses_by_direction_mₑ": {"in the ab plane": 4.2, "along c": "over 50"}, "hole_density_of_states_mass_mₑ": 8.7, "effective_density_of_valence_states_at_300_K_per_cm3": 6.4e+20, "distance_to_the_next_valence_band_of_its_spin_eV": 0.33}, "ground_state": {"method": "r²SCAN+rVV10", "program": "dft", "energy_above_hull_meV_per_atom": 50, "magnetic_order": "antiferromagnetic"}, "notes_on_the_results": {"notes": ["Electrons: 25.6 mₑ in the ab plane and 2300 along c, with a harmonic mean of 38.2. Their density-of-states mass, with all bands and valleys, is 18.2 mₑ. At the edge's own wavevector, the next band of its spin lies 3.53 eV higher. Among the states within 0.1 eV of the edge, that vertical distance falls to about 2.47 eV.", "Holes: 4.16 mₑ in the ab plane and 13000 along c, with a harmonic mean of 6.24. Their density-of-states mass, with all bands and valleys, is 8.70 mₑ. At the edge's own wavevector, the next band of its spin lies 0.58 eV lower. Among the states within 0.1 eV of the edge, that vertical distance falls to about 0.33 eV.", "The gap of these bands, 1.03 eV, is well under HSE06's, 2.29, but HSE06 can overstate the gaps of such compounds, so either may be the nearer.", "The magnetic cell is twice as large as the crystal's primitive cell. That folds the bands, so the next band can be the same one, brought from another wavevector.", "The remaining notes are on the crystal's structure and ground state.", "Another structure of this formula, a measured one (COD 4343672) in space group Pnma, lies 39 meV per atom below the crystal."], "on_the_method": {"known_error": "We have no test on magnets or on bands as narrow as its electrons' and holes', whose masses depend strongly on the functional, and whose real carriers often hop as small polarons."}}, "run_times": {"this_property": ["r²SCAN+rVV10 single point with band energies, 5 runs (14 atoms, 4×4×4 k-mesh, spin-polarised): from 12 s (bands at 1 k-point) to 1.8 min (bands at 320 k-points) on 16 vCPUs (Intel Xeon), summing to 4.9 min.", "BoltzTraP2, band interpolation and Boltzmann transport (14 atoms, 6 bands, 81 irreducible k-points): 3 s on 4 vCPUs (AMD EPYC).", "Together these used 78 vCPU-minutes."]}}